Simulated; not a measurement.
{"formula": "LaNi6Ga6", "space_group": "Immm", "property": "optical response and colour of a metal", "method": {"name": "r²SCAN", "program": "dft", "known_error": "In our tests on 21 metals, its reflectance near 633 nm missed the measured one by 4 percentage points in the median, but by 19 to 28 in copper, TiN and AuAl₂, and in an earlier test by 38 in VN."}, "notes": ["The spectrum is that of independent particles, without local fields or spin–orbit coupling. The free electrons' damping isn't calculated, but taken as 0.1 eV. The transitions between bands are smeared by 0.1 eV, and their lifetimes, which would smooth peaks and dips, are left out.", "A reflectance is a flat surface's at normal incidence, and the colour is that of its mirror reflection in daylight. They and ε are means over polarisations. The film is free-standing and has that mean ε, and the sunlight is AM1.5G. The sphere is far smaller than the wavelength, and a value for a range is a mean over photon energy.", "r²SCAN misplaces the f levels of La, so the transitions from or to them are unreliable.", "The lowest plasmon is taken as the first energy at which ε₁ rises through zero with an ε₂ under 2, or under 5 if that zero is sharp. The strongest peak of energy loss can lie far higher. Over 8 eV ε₁ often grazes zero, so the plasmon can be many eV wide, and another zero could have counted. Its energy hasn't been tested against measurement."], "structure": {"cell": {"a": 4.991, "b": 8.338, "c": 8.682}, "sites": [["La", "2a", 0, 0, 0], ["Ni", "4h", 0, 0.2595, 0.5], ["Ni", "8k", 0.25, 0.25, 0.25], ["Ga", "4g", 0, 0.3468, 0], ["Ga", "4i", 0, 0, 0.3496], ["Ga", "4j", 0.5, 0, 0.1983]], "relaxed_in": "r²SCAN", "starting_structure": "a calculated one from the Alexandria database"}, "values": {"unscreened_plasma_energy_of_free_electrons_eV": 3.55, "least_unscreened_plasma_energy_over_polarisations_eV": 2.53, "polarisation_of_plasmon_and_onset": "along b", "lowest_plasmon_eV": 14.76, "interband_onset_eV": null, "reflectance_percent": {"450 nm": 47, "550 nm": 50, "633 nm": 57, "650 nm": 59}, "permittivity_at_633_nm": {"ε1": -4.9, "ε2": 16}, "interband_ε2": {"0.5 eV": 71, "0.75 eV": 48, "1 eV": 46, "1.25 eV": 31, "1.5 eV": 25, "2 eV": 15, "3 eV": 13, "5 eV": 10}, "plasmonic_quality_−ε1/ε2_at_633_nm": 0.31, "colour_CIELAB": {"L*": 77, "a*": 3, "b*": 4, "C*": 5}, "sunlight_absorbed_by_an_opaque_piece_percent": 39, "daylight_through_a_10_nm_film_percent": 30, "width_of_hyperbolic_range_eV": 0.0, "absorption_of_a_small_sphere_in_water_um2_per_um3": {"400 to 700 nm": 17, "700 to 1350 nm": 4.4}, "mean_interband_ε2_from_800_to_2500_nm": 41}, "ground_state": {"method": "r²SCAN", "program": "dft", "energy_above_hull_meV_per_atom": 64, "magnetic_order": "none"}, "notes_on_the_results": {"notes": ["The free electrons' plasma energy is 3.55 eV (2.6 along a, 5.0 along b and 2.5 along c). The plasmon is given for light polarised along b, where the crystal conducts best. That polarisation's ε₁ first rises through zero at 3.34 eV, but with an ε₂ of 11 that is too damped to count as a plasmon. The lowest zero that is sharp, or has little loss, is the plasmon at 14.76 eV.", "For light polarised along b, the ε₂ of the transitions between bands is already over 1 at 0.3 eV, the lowest energy that is looked at, so no onset is given. A clear window, in which it stays under 1 just above the plasmon, is looked for only where the plasmon lies under 5 eV.", "At 633 nm, depending on the polarisation, it reflects 54% along a, 63% along b and 54% along c, a contrast of 9 points.", "The absorption of a small sphere of it in water has no strong, clear peak between 0.5 and 5 eV, but rises to 52 μm² per μm³ by 5 eV. The sphere's plasmon needs ε₁ near −3.5 and a small ε₂.", "From 2.08 eV to 3.33 eV, ε₁ is negative for one polarisation and positive for another, and that is the widest of several such stretches. But to count as hyperbolic it has to be larger in size than ε₂ in both, and no such range is 0.05 eV wide. Within that stretch it comes nearest at 2.49 eV, where ε is 3.8 + 14i along a, −3.5 + 13i along b and 0.69 + 16i along c."]}, "run_times": {"this_property": ["r²SCAN single point with independent-particle optics (13 atoms, 360 k-points, 199 bands, k·p interpolation between the k-points): 3.5 min on 4 vCPUs (AMD EPYC)."]}}